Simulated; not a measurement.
{"formula": "KBSe3", "space_group": "Cc", "property": "band gap", "method": {"name": "HSE06, without phonons or spin–orbit coupling, but for the values that name the coupling", "program": "dft", "known_error": "In our tests on 150 semiconductors to which it gave 1 to 4 eV, HSE06 missed the measured gap by 0.3 eV on average, and was up to about 1 eV too narrow in ionic ones."}, "notes": ["HSE06's band edges were sought on its k-mesh, at points where the ground state's bands lie at or near their edges, and where its own levels pointed to a narrower gap. So a place that symmetry doesn't fix is usually taken from those bands, and is only rough.", "Coordinates of k are in the reciprocal axes of the conventional cell."], "values": {"band_gap_eV": 2.33, "gap_type": "indirect", "valence_top_at": "near k = (0.04, 0, −0.07)", "conduction_bottom_at": "near k = (0.04, 0, 0.37)", "least_direct_gap_eV": 2.49, "least_direct_gap_at": "near k = (0.01, 0, 0.31)", "band_gap_with_spin_orbit_eV": 2.29}, "structure": {"cell": {"a": 7.508, "b": 12.011, "c": 6.172, "beta": 116.38}, "sites": [["K", "4a", 0, 0.1741, 0], ["B", "4a", 0.0412, 0.4767, 0.614], ["Se", "4a", 0.2118, 0.4467, 0.9742], ["Se", "4a", 0.2879, 0.0698, 0.5545], ["Se", "4a", 0.4318, 0.1685, 0.9262]], "relaxed_in": "r²SCAN+rVV10", "starting_structure": "a calculated one from the Alexandria database"}, "ground_state": {"method": "r²SCAN+rVV10", "program": "dft", "energy_above_hull_meV_per_atom": 7, "band_gap_eV": 1.66, "magnetic_order": "none"}, "notes_on_the_results": {"notes": ["The gap with spin–orbit coupling is HSE06's, less the 0.04 eV that the coupling takes from the gap in r²SCAN on this structure."]}, "run_times": {"this_property": ["HSE06 single point with band energies (10 atoms, 36 k-points, bands at 7 k-points): 35 s on 16 vCPUs (Intel Xeon).", "r²SCAN single point, 2 runs (10 atoms): 8 s (36 k-points) and 37 s (160 k-points) on 4 vCPUs.", "r²SCAN single point with band energies (10 atoms, 36 k-points, bands at 98 k-points): 9 s on 16 vCPUs (AMD EPYC).", "r²SCAN single point with band energies (10 atoms, 36 k-points, bands at 31 k-points): 26 s on 4 vCPUs (Intel Xeon).", "r²SCAN+SOC single point with band energies (10 atoms, 36 k-points, with a search for the band edges over many further k-points): 46 s on 16 vCPUs (Intel Xeon).", "Together these used 29 vCPU-minutes.", "Of these, the runs added for a study of the band edges with spin–orbit coupling (methods run: r²SCAN, r²SCAN+SOC) used 19 vCPU-minutes.", "A calculation may also rest on runs that weren't added for it."]}}